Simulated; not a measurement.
{"series": "Core levels after a step on hydroxylated monoclinic HfO₂(-111), with 2.3 terminal OH and 2.3 bridging OH per nm²: a surface O displaces CO from M(CO)₆", "what_changes": "the central atom M", "about": "These values are gathered from the members' own records, and the series may have further members that aren't given here. A pair of members is compared in the methods that have both. The methods disagree on it if two put it in opposite orders, each by more than any stated margin, and it's otherwise too close to tell if one is within that margin. Signs are counted likewise. A percentage is null where the mean size is within the margin. Agreement between methods doesn't show that they're right.", "quantities": [{"quantity": "O 1s binding energy from the clean face's vacuum level, in eV", "methods_and_checks": ["Plane-wave PAW DFT in VASP 6.6.1, as the difference of total energies with and without a core hole, corrected on a surface for the hole's periodic images. Each functional takes the same structure, which r²SCAN+rVV10 in our DFT code relaxed, mostly from a learned potential's proposal. Each element's binding energies are tied to one measured line, so the functionals' agreement on their size shows little, and it's their changes between members that test them. The runs have a frozen core, and on our test molecules r²SCAN's 2p shifts of Al, Si, P and S were on average 6 to 7% larger than all-electron PySCF's, by up to 0.6 eV, and some metals' were off by as large a share or more. A small shift whose initial- and final-state parts nearly cancel can be off by a larger one. A member with unlike atoms of an element gives the sort that its note names. Unless the quantity names an element, that atom can be of another element from one member to the next, as the one that binds comes first. Outside metals each face has its own zero, its vacuum level, so a change of binding energy between faces includes that of their potentials, and spectra wouldn't show it as it stands. Members can differ in their site and coverage, and their own records have the known errors."], "members": [{"member": "Cr", "note": "1s of O in C5CrO5, bonded to C, and to Hf of the surface; its own record has a doubt; its sort is unchecked against measurements. Its energy was slow to settle, probably as electrons drifted into a level that the hole pulls down, so every functional's value may include some or all of that transfer.", "r²SCAN": 538.55, "HSE06": 538.55, "PBEsol": 538.5}, {"member": "Mo", "note": "", "r²SCAN": 538.43, "HSE06": 538.44, "PBEsol": 538.4}, {"member": "W", "note": "1s of O in C5O5W, bonded to C, and to Hf of the surface; its sort is unchecked against measurements", "r²SCAN": 538.31, "HSE06": 538.29, "PBEsol": 538.28}], "agreement": {"margin": 0.1, "all methods": {"on_each_member's_sign": {"agree": 3, "disagree": 0}, "on_each_pair's_order": {"agree": 2, "disagree": 0, "too_close_to_tell": 1}}, "HSE06 against r²SCAN": {"on_each_member's_sign": {"agree": 3, "disagree": 0}, "on_each_pair's_order": {"agree": 3, "disagree": 0}, "mean_difference": -0.00333, "mean_absolute_difference_as_percent_of_the_mean_size": 0.0, "mean_absolute_difference_in_changes_between_members_as_percent_of_their_mean_size": 12.5}, "PBEsol against r²SCAN": {"on_each_member's_sign": {"agree": 3, "disagree": 0}, "on_each_pair's_order": {"agree": 2, "disagree": 0, "too_close_to_tell": 1}, "mean_difference": -0.0367, "mean_absolute_difference_as_percent_of_the_mean_size": 0.0, "mean_absolute_difference_in_changes_between_members_as_percent_of_their_mean_size": 8.3}}}, {"quantity": "C 1s binding energy from the clean face's vacuum level, in eV", "methods_and_checks": ["Plane-wave PAW DFT in VASP 6.6.1, as the difference of total energies with and without a core hole, corrected on a surface for the hole's periodic images. Each functional takes the same structure, which r²SCAN+rVV10 in our DFT code relaxed, mostly from a learned potential's proposal. Each element's binding energies are tied to one measured line, so the functionals' agreement on their size shows little, and it's their changes between members that test them. The runs have a frozen core, and on our test molecules r²SCAN's 2p shifts of Al, Si, P and S were on average 6 to 7% larger than all-electron PySCF's, by up to 0.6 eV, and some metals' were off by as large a share or more. A small shift whose initial- and final-state parts nearly cancel can be off by a larger one. A member with unlike atoms of an element gives the sort that its note names. Unless the quantity names an element, that atom can be of another element from one member to the next, as the one that binds comes first. Outside metals each face has its own zero, its vacuum level, so a change of binding energy between faces includes that of their potentials, and spectra wouldn't show it as it stands. Members can differ in their site and coverage, and their own records have the known errors."], "members": [{"member": "Cr", "note": "1s of C in C5CrO5, bonded to O and Cr; the mean of 1 at 291.80 and 4 at 292.37 in r²SCAN; its own record has a doubt; its sort is unchecked against measurements. At least one line's energy was slow to settle, probably as electrons drifted into a level that the hole pulls down, so every functional's value may include some or all of that transfer.", "HSE06": 292.7, "PBEsol": 292.21}, {"member": "Mo", "note": "", "r²SCAN": 292.05, "HSE06": 292.47, "PBEsol": 292.0}, {"member": "W", "note": "1s of C in C5O5W, bonded to O and W; the mean of 1 at 291.44 and 4 at 292.11 in r²SCAN; its sort is unchecked against measurements", "r²SCAN": 291.97, "HSE06": 292.38, "PBEsol": 291.91}]}, {"quantity": "shift from the substrate's own line, of a surface atom that the species has changed, in eV", "methods_and_checks": ["Plane-wave PAW DFT in VASP 6.6.1, as the difference of total energies with and without a core hole, corrected on a surface for the hole's periodic images. Each functional takes the same structure, which r²SCAN+rVV10 in our DFT code relaxed, mostly from a learned potential's proposal. Each element's binding energies are tied to one measured line, so the functionals' agreement on their size shows little, and it's their changes between members that test them. The runs have a frozen core, and on our test molecules r²SCAN's 2p shifts of Al, Si, P and S were on average 6 to 7% larger than all-electron PySCF's, by up to 0.6 eV, and some metals' were off by as large a share or more. A small shift whose initial- and final-state parts nearly cancel can be off by a larger one. A member with unlike atoms of an element gives the sort that its note names. Unless the quantity names an element, that atom can be of another element from one member to the next, as the one that binds comes first. Outside metals each face has its own zero, its vacuum level, so a change of binding energy between faces includes that of their potentials, and spectra wouldn't show it as it stands. Members can differ in their site and coverage, and their own records have the known errors."], "members": [{"member": "Cr", "note": "1s of surface O bonded to H and Hf, and to Cr of the species; its sort is unchecked against measurements", "r²SCAN": 1.28, "HSE06": 1.24, "PBEsol": 1.2}, {"member": "Mo", "note": "1s of surface O bonded to H and 2 Hf, and to Mo of the species; its sort is unchecked against measurements", "r²SCAN": 1.32, "HSE06": 1.31, "PBEsol": 1.21}, {"member": "W", "note": "1s of surface O bonded to H and 2 Hf, and to W of the species; its sort is unchecked against measurements", "r²SCAN": 1.42, "HSE06": 1.41, "PBEsol": 1.31}], "agreement": {"margin": 0.1, "all methods": {"on_each_member's_sign": {"agree": 3, "disagree": 0}, "on_each_pair's_order": {"agree": 1, "disagree": 0, "too_close_to_tell": 2}}, "HSE06 against r²SCAN": {"on_each_member's_sign": {"agree": 3, "disagree": 0}, "on_each_pair's_order": {"agree": 1, "disagree": 0, "too_close_to_tell": 2}, "mean_difference": -0.02, "mean_absolute_difference_as_percent_of_the_mean_size": 1.5, "mean_absolute_difference_in_changes_between_members_as_percent_of_their_mean_size": null}, "PBEsol against r²SCAN": {"on_each_member's_sign": {"agree": 3, "disagree": 0}, "on_each_pair's_order": {"agree": 1, "disagree": 0, "too_close_to_tell": 2}, "mean_difference": -0.1, "mean_absolute_difference_as_percent_of_the_mean_size": 7.5, "mean_absolute_difference_in_changes_between_members_as_percent_of_their_mean_size": null}}}]}